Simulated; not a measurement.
{"formula": "Ca2Au2Ga3", "space_group": "C2/m", "property": "Bader charges", "method": {"name": "r²SCAN, with Bader's analysis of the density", "program": "our DFT code", "known_error": "In our tests on over 100 crystals, our DFT code's and VASP's mean charges of an element differed by 0.01 e in the median, and by about 0.3 e at most, in perchlorates, where our DFT code's match a calculation with all the electrons."}, "notes": ["Sites are numbered by element in the order of the structure's list, and are given only where an element's atoms differ by 0.05 e or more.", "A Bader charge is not an oxidation state: in a salt it's usually smaller, and in an alloy it also counts how the atoms share the space.", "Our own script averages the atoms' charges, and gives any maximum of the density on a bond between two like atoms of a non-metal or metalloid to those atoms.", "Electrons between the atoms, as in an electride, count as an atom's unless the density has a maximum there.", "The values leave out spin–orbit coupling."], "structure": {"cell": {"a": 10.537, "b": 4.407, "c": 6.823, "beta": 114.81}, "sites": [["Ca", "4i", 0.3474, 0, 0.2244], ["Au", "4i", 0.3587, 0, 0.7622], ["Ga", "2a", 0, 0, 0], ["Ga", "4i", 0.1029, 0, 0.4328]], "relaxed_in": "r²SCAN", "starting_structure": "a calculated one from the Alexandria database"}, "values": {"mean_charges_e": {"Ca": 1.39, "Au": -1.27, "Ga": -0.08}, "charges_of_unlike_sites_e": {"Ga1": -0.15, "Ga2": -0.04}, "mean_basin_volumes_Å3": {"Ca": 14.0, "Au": 28.1, "Ga": 19.9}}, "ground_state": {"method": "r²SCAN", "program": "our DFT code", "energy_above_hull_meV_per_atom": 97, "magnetic_order": "none"}, "run_times": {"this_property": ["Our DFT code, r²SCAN single point with Bader charges (7 atoms, 672 k-points): 12 s on 16 vCPUs (AMD EPYC)."]}}